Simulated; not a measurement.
{"formula": "MgIrIn2", "space_group": "Cmcm", "property": "Bader charges", "method": {"name": "r²SCAN, with Bader's analysis of the density", "program": "our DFT code", "known_error": "In our tests on over 100 crystals, our DFT code's and VASP's mean charges of an element differed by 0.01 e in the median, and by about 0.3 e at most, in perchlorates, where our DFT code's match a calculation with all the electrons."}, "notes": ["A Bader charge is not an oxidation state: in a salt it's usually smaller, and in an alloy it also counts how the atoms share the space.", "Our own script averages the atoms' charges, and gives any maximum of the density on a bond between two like atoms of a non-metal or metalloid to those atoms.", "Electrons between the atoms, as in an electride, count as an atom's unless the density has a maximum there.", "The values leave out spin–orbit coupling."], "caution": "The crystal's structure or ground state is in some doubt; see the notes after the results.", "structure": {"cell": {"a": 3.986, "b": 9.728, "c": 8.362}, "sites": [["Mg", "4c", 0, 0.0583, 0.25], ["Ir", "4c", 0, 0.7671, 0.25], ["In", "8f", 0, 0.3571, 0.0528]], "relaxed_in": "r²SCAN", "starting_structure": "a calculated one from the Alexandria database"}, "values": {"mean_charges_e": {"Mg": 1.57, "Ir": -2.0, "In": 0.22}, "mean_basin_volumes_Å3": {"Mg": 7.1, "Ir": 29.9, "In": 22.1}}, "ground_state": {"method": "r²SCAN", "program": "our DFT code", "energy_above_hull_meV_per_atom": 17, "magnetic_order": "none"}, "notes_on_the_results": {"notes": ["The remaining notes are on the crystal's structure and ground state.", "The crystal lies 17 meV per atom above another structure of this formula, one built by analogy with a form of MgRhIn₂, in space group Pnma."]}, "run_times": {"this_property": ["Our DFT code, r²SCAN single point with Bader charges (8 atoms, 576 k-points): 35 s on 4 vCPUs (AMD EPYC)."]}}